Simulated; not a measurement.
{"formula": "La2CoNi3P4", "space_group": "P-4m2", "property": "Bader charges", "method": {"name": "r²SCAN, with Bader's analysis of the density", "program": "our DFT code", "known_error": "In our tests on over 100 crystals, our DFT code's and VASP's mean charges of an element differed by 0.01 e in the median, and by about 0.3 e at most, in perchlorates, where our DFT code's match a calculation with all the electrons."}, "notes": ["Sites are numbered by element in the order of the structure's list, and are given only where an element's atoms differ by 0.05 e or more.", "A Bader charge is not an oxidation state: in a salt it's usually smaller, and in an alloy it also counts how the atoms share the space.", "Our own script averages the atoms' charges, and gives any maximum of the density on a bond between two like atoms of a non-metal or metalloid to those atoms.", "Electrons between the atoms, as in an electride, count as an atom's unless the density has a maximum there.", "The remaining notes are on the crystal's structure and ground state.", "r²SCAN puts the magnetic metals Cr, Fe and Co too low in energy beside many of their compounds, so one that has been made can seem unstable, most of all where that element is among its competing phases.", "r²SCAN can give a metal moments that are too large, or that the real one lacks, and can choose the wrong order."], "caution": "The crystal's structure or ground state is in some doubt; see the notes after the results.", "structure": {"cell": {"a": 4.073, "c": 9.308}, "sites": [["La", "2g", 0, 0.5, 0.2516], ["Co", "1a", 0, 0, 0], ["Ni", "1b", 0.5, 0.5, 0], ["Ni", "2g", 0, 0.5, 0.6087], ["P", "1c", 0.5, 0.5, 0.5], ["P", "1d", 0, 0, 0.5], ["P", "2g", 0, 0.5, 0.8712]], "relaxed_in": "r²SCAN", "starting_structure": "a calculated one from the Alexandria database"}, "values": {"mean_charges_e": {"La": 1.56, "Co": 0.14, "Ni": -0.06, "P": -0.77}, "charges_of_unlike_sites_e": {"Ni1": -0.01, "Ni2": -0.08, "P1": -0.56, "P2": -0.55, "P3": -0.99}, "mean_basin_volumes_Å3": {"La": 19.1, "Co": 12.2, "Ni": 12.0, "P": 17.0}}, "ground_state": {"method": "r²SCAN", "program": "our DFT code", "energy_above_hull_meV_per_atom": 24, "magnetic_order": "ferromagnetic", "kind_of_order_is_decided_in_this_method": false}, "notes_on_the_results": {"notes": ["The remaining notes are on the crystal's structure and ground state.", "The magnetic order is undecided, since the lowest states are too close to rank with confidence."]}, "run_times": {"this_property": ["Our DFT code, r²SCAN single point with Bader charges (10 atoms, 576 k-points, spin-polarised): 2.0 min on 4 vCPUs (AMD EPYC)."]}}